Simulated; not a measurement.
{"formula": "HfCoIn", "space_group": "Cmcm", "property": "Bader charges", "method": {"name": "r²SCAN, with Bader's analysis of the density", "program": "our DFT code", "known_error": "In our tests on over 100 crystals, our DFT code's and VASP's mean charges of an element differed by 0.01 e in the median, and by about 0.3 e at most, in perchlorates, where our DFT code's match a calculation with all the electrons."}, "notes": ["A Bader charge is not an oxidation state: in a salt it's usually smaller, and in an alloy it also counts how the atoms share the space.", "Our own script averages the atoms' charges, and gives any maximum of the density on a bond between two like atoms of a non-metal or metalloid to those atoms.", "Electrons between the atoms, as in an electride, count as an atom's unless the density has a maximum there.", "The values leave out spin–orbit coupling.", "The remaining notes are on the crystal's structure and ground state.", "r²SCAN puts the magnetic metals Cr, Fe and Co too low in energy beside many of their compounds, so one that has been made can seem unstable, most of all where that element is among its competing phases.", "r²SCAN can give a metal moments that are too large, or that the real one lacks, and can choose the wrong order."], "caution": "The crystal's structure or ground state is in some doubt; see the notes after the results.", "structure": {"cell": {"a": 3.218, "b": 16.511, "c": 4.127}, "sites": [["Hf", "4c", 0, 0.0787, 0.25], ["Co", "4c", 0, 0.4512, 0.25], ["In", "4c", 0, 0.2971, 0.25]], "relaxed_in": "r²SCAN", "starting_structure": "a calculated one from the Alexandria database"}, "values": {"mean_charges_e": {"Hf": 1.44, "Co": -1.2, "In": -0.24}, "mean_basin_volumes_Å3": {"Hf": 14.9, "Co": 16.3, "In": 23.6}}, "ground_state": {"method": "r²SCAN", "program": "our DFT code", "energy_above_hull_meV_per_atom": 69, "magnetic_order": "antiferromagnetic"}, "notes_on_the_results": {"notes": ["The remaining notes are on the crystal's structure and ground state.", "Learned potentials relaxed some other structures of this formula and put them higher, and DFT didn't calculate them, so one may still be lower."]}, "run_times": {"this_property": ["Our DFT code, r²SCAN single point with Bader charges (6 atoms, 810 k-points, spin-polarised): 4.0 min on 4 vCPUs (AMD EPYC)."]}}